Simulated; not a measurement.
{"formula": "CuS3O9", "space_group": "Cc", "property": "electronic permittivity and Born charges", "method": {"name": "HSE06 perturbation theory, with the ions held, on the structure from r²SCAN, in its magnetic order and averaged over that order's domains", "program": "dft", "known_error": "In our tests of HSE06 on 15 magnetic insulators, beside four in which it gave no value or didn't finish, the electronic permittivity was typically 6% from the measured one, and no crystal's mean error was much over 10%, except in two compounds of Eu, whose values were 20 and 51% too high."}, "notes": ["The indices and the reflectance, at normal incidence, hold well below the gap and above the vibrations, and the polarisability is by Clausius and Mossotti's relation. A single permittivity is a mean over directions, and the single index and the reflectance follow from the mean electronic permittivity. The principal indices are listed lowest first, and the birefringence is their spread.", "Tensors have x along a and y in the plane of a and b, and a Born tensor is that of the atom at its site's listed position, with a row for each direction of the field. An element's sites are numbered in the structure's order.", "The structure's stability wasn't tested in HSE06.", "The remaining notes are on the crystal's structure and ground state.", "r²SCAN binds monovalent Cu in oxides too weakly against divalent Cu and the metal, by about 0.1 eV for each Cu atom in our test against measurement. So it makes Cu₂O unstable against CuO and Cu, though the real one is stable.", "r²SCAN can choose the wrong magnetic order, or give one to a crystal that really has none."], "caution": "Some of these results are doubtful; see the notes after them.", "values": {"electronic_permittivity": 2.59, "refractive_index": 1.61, "principal_refractive_indices": [1.576, 1.597, 1.657], "birefringence": 0.081, "reflectance_below_the_gap": 0.055, "electronic_polarisability_Å3_per_formula_unit": 14.7, "electronic_permittivity_tensor": [[2.5, 0, 0.06], [0, 2.55, 0], [0.06, 0, 2.73]], "born_charges_e": [{"site": "Cu", "mean": 2.44, "tensor": [[2.33, 0.54, -0.28], [0.28, 2.44, 0.51], [0.04, 0.04, 2.54]]}, {"site": "S1", "mean": 3.78, "tensor": [[3.87, 0, -0.39], [0.57, 3.55, -0.21], [0.64, -0.99, 3.91]]}, {"site": "S2", "mean": 1.92, "tensor": [[1.17, -0.23, 0.58], [-0.25, 1.91, -0.18], [0.31, -0.05, 2.69]]}, {"site": "S3", "mean": 3.86, "tensor": [[4.0, -0.22, 0.7], [-0.66, 3.56, 0.17], [-0.22, 0.52, 4.01]]}, {"site": "O1", "mean": -1.15, "tensor": [[-0.89, 0.05, 0.05], [0, -1.27, -0.33], [-0.05, -0.24, -1.3]]}, {"site": "O2", "mean": -1.47, "tensor": [[-0.8, 0.02, 0.06], [0.09, -2.11, -0.65], [-0.06, -1.18, -1.5]]}, {"site": "O3", "mean": -1.49, "tensor": [[-2.0, -0.52, 0.96], [-0.73, -1.06, 0.45], [0.58, 0.37, -1.41]]}, {"site": "O4", "mean": -0.93, "tensor": [[-0.55, 0.14, -0.3], [0.02, -0.75, 0.1], [-0.11, 0.69, -1.49]]}, {"site": "O5", "mean": -1.72, "tensor": [[-1.88, -0.13, -1.17], [-0.18, -0.9, -0.29], [-1.16, -0.23, -2.38]]}, {"site": "O6", "mean": -1.19, "tensor": [[-1.14, -0.38, 0.02], [-0.35, -1.49, 0.14], [0.18, 0.15, -0.92]]}, {"site": "O7", "mean": -0.95, "tensor": [[-0.68, -0.47, -0.39], [-0.37, -0.91, -0.2], [-0.55, -0.68, -1.26]]}, {"site": "O8", "mean": -1.56, "tensor": [[-0.93, -0.08, 0.01], [-0.24, -1.81, 0.89], [0.18, 1.26, -1.94]]}, {"site": "O9", "mean": -1.54, "tensor": [[-2.51, 0.51, 0.16], [0.82, -1.17, -0.19], [0.22, -0.22, -0.94]]}]}, "structure": {"cell": {"a": 13.399, "b": 7.485, "c": 8.819, "beta": 126.75}, "sites": [["Cu", "4a", 0, 0.2422, 0], ["S", "4a", 0.1026, 0.457, 0.8038], ["S", "4a", 0.2379, 0.039, 0.7593], ["S", "4a", 0.364, 0.4897, 0.6234], ["O", "4a", 0.0514, 0.3308, 0.6548], ["O", "4a", 0.0801, 0.3531, 0.251], ["O", "4a", 0.0824, 0.4232, 0.947], ["O", "4a", 0.1643, 0.0405, 0.0726], ["O", "4a", 0.253, 0.4335, 0.9143], ["O", "4a", 0.3202, 0.3352, 0.6608], ["O", "4a", 0.3321, 0.0756, 0.4106], ["O", "4a", 0.3925, 0.3534, 0.2418], ["O", "4a", 0.4629, 0.46, 0.601]], "relaxed_in": "r²SCAN", "starting_structure": "a calculated one from the Alexandria database"}, "ground_state": {"method": "r²SCAN", "program": "dft", "energy_above_hull_meV_per_atom": 29, "magnetic_order": "antiferromagnetic"}, "notes_on_the_results": {"notes": ["Where the gap without exact exchange is narrow or closed, as it is here, HSE06's electronic permittivity can be far off.", "The remaining notes are on the crystal's structure and ground state.", "Without a U, the gap in r²SCAN of a compound with moments on an open d shell can be several times too narrow."]}, "run_times": {"this_property": ["HSE06 single point (52 atoms, 18 k-points, spin-polarised): 6.7 min on 16 vCPUs (Intel Xeon).", "HSE06 DFPT permittivity and Born charges with their ground state (52 atoms, 18 k-points, further k-points of its own for the field's response, spin-polarised): 45 min on 32 vCPUs (Intel Xeon).", "Together these used 26 vCPU-hours."]}}